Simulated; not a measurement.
{"formula": "Ba3Ti4Ta4O21", "space_group": "C2/c", "property": "orbital make-up of the electronic states", "method": {"name": "r²SCAN, with Löwdin's projections of the states", "program": "our DFT code", "known_error": "In our tests on 61 crystals, our DFT code and VASP agreed within 0.05 eV on a centre and 1 point on a share nine times in ten, but another choice of orbitals often changes a share by 10 to 60% of itself, and typically moves a centre by 0.1 eV, or by 0.3 for an early metal's d and 0.7 for a metal's p."}, "notes": ["Our DFT code projects the states on free atoms' orbitals, made orthogonal by Löwdin's method, and our own script averages over energy, so counts and shares are approximate.", "A shell's centre is the mean energy of the middle 80% of its filled states, over all its element's atoms, and its marks are the means around their 10% and 90% points. Its count includes its share of the bonds, so a formally empty shell has one too.", "What a shell has below the lowest energy that is counted, as in the 2s bands of N, O and F, is left out, so its count can be short.", "Energies are from the valence-band top, and states are counted down to −12 eV, or −17 for Ba 5p. A shell may have gaps between its marks, so its centre is a mean and needn't be a level. Weight in a distant band can pull a mark far out, and the centre too.", "The shares of the highest filled and the lowest empty state are means over any states that are degenerate with them. Those within 0.3 eV can differ, since a flatter band nearby can outweigh that state.", "The rest of the states lies in shells that aren't named, such as most elements' outer s, or in no orbital, as between the atoms. Most metals' empty p shells aren't projected on, so their neighbours' counts and shares take in part of that weight.", "The empty d shell of Ba is projected on for the shares, and not for the counts.", "The d shell of Ba is wide enough to take in part of the neighbours' states, so its weight in the filled states can be too high.", "These states are calculated without spin–orbit coupling, which would split Ba 5p and Ta 5d.", "The remaining notes are on the crystal's structure and ground state.", "The gap in r²SCAN is typically 20 to 30% too narrow, by our tests."], "structure": {"cell": {"a": 15.644, "b": 9.068, "c": 11.791, "beta": 90.06}, "sites": [["Ba", "4e", 0, 0.0904, 0.25], ["Ba", "8f", 0.2, 0.2953, 0.7503], ["Ti", "8f", -0.0001, 0.2536, 0.9038], ["Ti", "8f", 0.1228, 0.3751, 0.4067], ["Ta", "8f", 0.1194, 0.3785, 0.0931], ["Ta", "8f", 0.1657, 0.0042, 0.4997], ["O", "4e", 0, 0.7093, 0.25], ["O", "8f", -0.0002, 0.2946, 0.4263], ["O", "8f", 0.0833, 0.1029, 0.902], ["O", "8f", 0.0857, 0.1044, 0.6019], ["O", "8f", 0.1013, 0.3991, 0.5732], ["O", "8f", 0.101, 0.3982, 0.9253], ["O", "8f", 0.1008, 0.3993, 0.2519], ["O", "8f", 0.1557, 0.1744, 0.3976], ["O", "8f", 0.1579, 0.1739, 0.1011], ["O", "8f", 0.2395, 0.426, 0.4023], ["O", "8f", 0.2413, 0.4272, 0.1013]], "relaxed_in": "r²SCAN", "starting_structure": "a calculated one from the Materials Project"}, "values": {"filled_shells": {"Ba 5p": {"electrons_per_atom": 5.9, "centre_eV": -10.35, "lower_mark_eV": -10.4, "upper_mark_eV": -9.5}, "Ti 3d": {"electrons_per_atom": 1.9, "centre_eV": -3.15, "lower_mark_eV": -4.6, "upper_mark_eV": -1.3}, "Ta 5d": {"electrons_per_atom": 2.3, "centre_eV": -3.71, "lower_mark_eV": -4.8, "upper_mark_eV": -1.8}, "O 2p": {"electrons_per_atom": 5.0, "centre_eV": -2.26, "lower_mark_eV": -4.4, "upper_mark_eV": -0.6}}, "shares_within_0.3_eV_of_the_valence_band_top_percent": {"O 2p": 96, "Ti 3d": 1, "Ba 5d": 1, "Ta 5d": 1, "the rest": 2}, "shares_within_0.3_eV_of_the_conduction_band_bottom_percent": {"Ti 3d": 67, "Ta 5d": 25, "O 2p": 7, "the rest": 1}, "shares_of_the_highest_filled_state_percent": {"O 2p": 98, "Ti 3d": 1, "the rest": 1}, "shares_of_the_lowest_empty_state_percent": {"Ti 3d": 66, "Ta 5d": 29, "O 2p": 3, "Ba 5d": 1, "the rest": 1}}, "ground_state": {"method": "r²SCAN", "program": "our DFT code", "energy_above_hull_meV_per_atom": 0, "magnetic_order": "none"}, "notes_on_the_results": {"notes": ["The highest energy at which Ba 5p holds most of the states is −10.16 eV, and the next band begins 5.10 eV above that."]}, "run_times": {"this_property": ["Our DFT code, r²SCAN single point with density of states, 2 runs (64 atoms, 48 k-points, 245-point k-mesh for the density of states): 6.5 to 10 min each on 16 vCPUs (Intel Xeon).", "Of these, the runs added for the analysis of the shells (methods run: r²SCAN) used 1.7 vCPU-hours.", "Of these, the runs added for the analysis of the band edges (methods run: r²SCAN) used 2.7 vCPU-hours.", "A calculation may also rest on runs that weren't added for it."]}}